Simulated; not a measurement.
{"formula": "TlBe2(BO3)F2", "space_group": "R32", "property": "dielectric response", "method": {"name": "r²SCAN perturbation theory, at 0 K", "program": "dft", "known_error": "In our tests against measurements, in r²SCAN, electronic permittivities of main-group and closed-shell compounds were typically 4% too high (65 crystals), and static ones under 20 were 4% off (85, mostly measured at room temperature)."}, "notes": ["The indices and the reflectance, at normal incidence, hold well below the gap and above the vibrations, and the polarisability is by Clausius and Mossotti's relation. A single permittivity is a mean over directions, and the single index and the reflectance follow from the mean electronic permittivity. The principal indices are listed lowest first, and the birefringence is their spread.", "Tensors have x along a and y in the plane of a and b, and a Born tensor is that of the atom at its site's listed position, with a row for each direction of the field.", "The listed frequencies are harmonic, at Γ and transverse, with each degenerate set given once. Stability away from Γ wasn't calculated.", "The static permittivity is for a cell that keeps its shape, so it leaves out any part from a piezoelectric strain.", "The values leave out spin–orbit coupling.", "The remaining notes are on the crystal's structure and ground state.", "The gap in r²SCAN is typically 20 to 30% too narrow, by our tests.", "With spin–orbit coupling a gap in r²SCAN is usually too narrow, so it needn't be nearer the real one than the gap without."], "structure": {"cell": {"a": 4.439, "c": 19.669}, "sites": [["Tl", "3a", 0, 0, 0], ["Be", "6c", 0, 0, 0.195], ["B", "3b", 0, 0, 0.5], ["O", "9e", 0.3088, 0, 0.5], ["F", "6c", 0, 0, 0.273]], "relaxed_in": "r²SCAN", "starting_structure": "a measured one from the Crystallography Open Database"}, "values": {"static_permittivity": 9.88, "electronic_permittivity": 2.67, "ionic_permittivity": 7.21, "refractive_index": 1.63, "principal_refractive_indices": [1.598, 1.65, 1.65], "birefringence": 0.052, "reflectance_below_the_gap": 0.058, "electronic_polarisability_Å3_per_formula_unit": 9.54, "static_permittivity_tensor": [[11.5, 0, 0], [0, 11.5, 0], [0, 0, 6.66]], "electronic_permittivity_tensor": [[2.72, 0, 0], [0, 2.72, 0], [0, 0, 2.55]], "born_charges_e": [{"site": "Tl", "mean": 1.67, "tensor": [[1.82, 0, 0], [0, 1.82, 0], [0, 0, 1.36]]}, {"site": "Be", "mean": 1.9, "tensor": [[1.89, 0.13, 0], [-0.13, 1.89, 0], [0, 0, 1.93]]}, {"site": "B", "mean": 2.1, "tensor": [[2.79, 0, 0], [0, 2.79, 0], [0, 0, 0.72]]}, {"site": "O", "mean": -1.67, "tensor": [[-2.34, 0, 0], [0, -1.64, -0.17], [0, -0.18, -1.04]]}, {"site": "F", "mean": -1.28, "tensor": [[-1.21, -0.03, 0], [0.03, -1.21, 0], [0, 0, -1.41]]}], "infrared_active_frequencies_cm-1": [49, 72, 109, 206, 349, 398, 593, 658, 717, 751, 798, 829, 1306], "permittivity_that_each_adds": [3.77, 1.09, 0.92, 0.18, 0.16, 0.0, 0.01, 0.02, 0.01, 0.53, 0.08, 0.26, 0.19], "other_optical_frequencies_cm-1": [344, 860, 991], "highest_polar_longitudinal_frequency_cm-1": 1384}, "ground_state": {"method": "r²SCAN", "program": "dft", "energy_above_hull_meV_per_atom": 0, "magnetic_order": "none"}, "notes_on_the_results": {"notes": ["Of the 7.21 that the ions add to the mean permittivity, 3.77 comes from the vibration at 49 cm⁻¹ (kinetic energy 36% O, 35% Tl, 11% F and 11% Be), 1.09 from that at 72 cm⁻¹ (36% Tl, 31% O and 19% F) and 0.92 from that at 109 cm⁻¹ (64% F and 34% O). The polar vibrations' mean frequency, weighted by what each adds and taken over inverse squares, is 62 cm⁻¹.", "The lowest optical vibration's kinetic energy is 36% O, 35% Tl, 11% F and 11% Be, and the highest one's 74% B and 25% O."]}, "run_times": {"this_property": ["r²SCAN DFPT Γ-point phonons, permittivity and Born charges with their ground state (9 atoms, 108 k-points, further k-points of its own for the field's response): 8 s on 16 vCPUs (AMD EPYC)."]}}